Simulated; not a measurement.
{"formula": "CeMgPdSi2", "space_group": "I-4m2", "property": "band gap", "method": {"name": "HSE06, without phonons or spin–orbit coupling", "program": "dft", "known_error": "In our tests HSE06 closed several narrow gaps, of up to 0.3 eV, and an optical one of 0.75 eV. A zero can also be false where the real crystal has a lower symmetry."}, "notes": ["The remaining notes are on the crystal's structure and ground state.", "r²SCAN leaves the 4f electron of trivalent Ce at the Fermi level, which can make an insulator a metal. A partly filled 4f shell has several states in r²SCAN, and a calculation can end in one that is up to 0.1 eV per atom above the lowest.", "r²SCAN can give a metal moments that are too large, or that the real one lacks, and can choose the wrong order."], "values": {"band_gap_eV": 0.0}, "structure": {"cell": {"a": 4.148, "c": 10.889}, "sites": [["Ce", "2a", 0, 0, 0], ["Mg", "2c", 0, 0.5, 0.25], ["Pd", "2d", 0, 0.5, 0.75], ["Si", "4e", 0, 0, 0.3918]], "relaxed_in": "r²SCAN", "starting_structure": "a guess, made by putting other elements into another crystal's structure, and relaxing or resizing it with learned potentials"}, "ground_state": {"method": "r²SCAN", "program": "dft", "energy_above_hull_meV_per_atom": 0, "band_gap_eV": 0.0, "magnetic_order": "antiferromagnetic"}, "run_times": {"this_property": ["HSE06 single point with band energies, 2 runs (10 atoms, 100 k-points, bands at 8 k-points, spin-polarised): 8.7 to 23 min each on 16 vCPUs (Intel Xeon).", "PBEsol+U single point, 2 runs (10 atoms, 16 k-points, spin-polarised): 12 to 51 s each on 4 vCPUs (Intel Xeon).", "PBEsol+U search for the lowest filling of the orbitals (10 atoms, 16 k-points, spin-polarised, light settings): 29 s on 4 vCPUs (Intel Xeon).", "Together these used 8.6 vCPU-hours."]}}